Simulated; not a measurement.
{"formula": "Co2Mn3Ti(PO4)6", "space_group": "P1", "property": "magnetic ground state among collinear orders", "method": {"name": "r²SCAN+U (U = 2.3 eV on Co, 1.7 eV on Mn and 1.4 eV on Ti)", "program": "dft", "known_error": "On oxides and halides with a U in our tests, it told rightly whether a magnet has a net moment or is an antiferromagnet in 158 of 184, missed measured ordered moments by 0.3 μB on average, and gave an order to 10 of 11 that really have none. Its competing phases and elements may have used any of our builds. Put on one zero, their energies agreed within 0.13 meV per atom in nine of ten, but about one magnetic run in fifty ended in another state."}, "notes": ["The moments are spins alone, and a site's is that within a sphere whose radius is about 0.4 of its atom's shortest bond.", "A label such as Co1 counts that element's sites, in the structure's order.", "In our tests on oxides, the gap in r²SCAN with a U missed measured ones by 0.5 eV on average, and was about as often too wide as too narrow.", "With a U, an order of the d orbitals can distort a crystal far more than it really does."], "caution": "Some of these results are doubtful; see the notes after them.", "structure": {"cell": {"a": 8.254, "b": 8.44, "c": 8.509, "alpha": 119.69, "beta": 118.85, "gamma": 90}, "sites": [["Co", "1a", 0, 0, 0], ["Co", "1a", 0.4966, 0.4972, 0.9922], ["Mn", "1a", 0.1326, 0.8549, 0.7058], ["Mn", "1a", 0.3575, 0.6428, 0.2844], ["Mn", "1a", 0.8539, 0.1403, 0.2781], ["Ti", "1a", 0.6419, 0.3575, 0.7083], ["P", "1a", 0.044, 0.5341, 0.7747], ["P", "1a", 0.2434, 0.0393, 0.4953], ["P", "1a", 0.4558, 0.2547, 0.2108], ["P", "1a", 0.5415, 0.7559, 0.7969], ["P", "1a", 0.7451, 0.9539, 0.4895], ["P", "1a", 0.9508, 0.4531, 0.2004], ["O", "1a", 0.0428, 0.7317, 0.8062], ["O", "1a", 0.0782, 0.0571, 0.3147], ["O", "1a", 0.1142, 0.4875, 0.1739], ["O", "1a", 0.1859, 0.0073, 0.6233], ["O", "1a", 0.2433, 0.5497, 0.9426], ["O", "1a", 0.2584, 0.0999, 0.0539], ["O", "1a", 0.3028, 0.8791, 0.3692], ["O", "1a", 0.3784, 0.816, 0.8217], ["O", "1a", 0.403, 0.2379, 0.6646], ["O", "1a", 0.4443, 0.4177, 0.1741], ["O", "1a", 0.5154, 0.3315, 0.4427], ["O", "1a", 0.5189, 0.7028, 0.59], ["O", "1a", 0.5619, 0.59, 0.8317], ["O", "1a", 0.5837, 0.7581, 0.3119], ["O", "1a", 0.6134, 0.1817, 0.1769], ["O", "1a", 0.6728, 0.1129, 0.5993], ["O", "1a", 0.7443, 0.919, 0.9822], ["O", "1a", 0.7497, 0.4227, 0.0102], ["O", "1a", 0.8103, 0.9947, 0.3699], ["O", "1a", 0.8886, 0.4899, 0.8101], ["O", "1a", 0.9084, 0.9467, 0.6767], ["O", "1a", 0.9399, 0.2528, 0.1704], ["O", "1a", 0.9746, 0.6068, 0.4066], ["O", "1a", 0.9927, 0.3742, 0.5494]], "relaxed_in": "r²SCAN+U (U = 2.3 eV on Co, 1.7 eV on Mn and 1.4 eV on Ti)", "starting_structure": "a calculated one from the Alexandria database"}, "values": {"magnetic_order": "ferrimagnetic", "kind_of_order_is_decided_in_this_method": false, "net_moment_μB_per_formula_unit": 3.0, "magnetisation_T": 0.082, "site_moments_μB": {"Co1": -2.64, "Co2": 2.63, "Mn3": 2.62, "Mn2": 3.31, "Mn1": -3.3, "O23": -0.05, "O6": -0.05, "O2": -0.04, "O22": -0.05, "O17": -0.05, "O5": 0.05}, "list_of_orders": [{"order": "the ground state's order (spins opposed in all of the Co1–Mn3 pairs at 2.90 Å, none of the Co1–Mn1 pairs at 2.93 Å and none of the Co2–Mn2 pairs at 2.96 Å)", "energy_meV_per_magnetic_atom": -0.9}, {"order": "spins opposed in none of the Co1–Mn3 pairs at 2.90 Å, all of the Co1–Mn1 pairs at 2.93 Å and none of the Co2–Mn2 pairs at 2.96 Å", "energy_meV_per_magnetic_atom": -0.4}, {"order": "spins opposed in all of the Co1–Mn3 pairs at 2.90 Å, none of the Co1–Mn1 pairs at 2.93 Å and all of the Co2–Mn2 pairs at 2.96 Å", "energy_meV_per_magnetic_atom": 0.0}, {"order": "parallel spins", "energy_meV_per_magnetic_atom": 0}, {"order": "Co opposed to Mn (spins opposed in all of the Co1–Mn3 pairs at 2.90 Å, all of the Co1–Mn1 pairs at 2.93 Å and all of the Co2–Mn2 pairs at 2.96 Å)", "energy_meV_per_magnetic_atom": 1.6}]}, "ground_state": {"method": "r²SCAN+U", "program": "dft", "energy_above_hull_meV_per_atom": 34}, "notes_on_the_results": {"notes": ["By their coarse meshes of k-points, the list's energies can be several meV off.", "The crystal's relaxation began in space group R3 with 36 atoms in the primitive cell, and didn't keep that symmetry.", "The magnetic order is undecided, since the lowest states are too close to rank with confidence. One of them has a net moment of 9.0 μB per formula unit, and the values are for another. Spins are opposed in all of the Co1–Mn3 pairs at 2.90 Å and in none of the Co1–Mn1 pairs at 2.93 Å.", "This is the lowest state found from 42 collinear starts. The list's distances and energies, per Co or Mn atom, are from rougher runs with fewer k-points, on the structure relaxed from parallel spins. With the full k-points, and relaxed only where that promised a gain, this state lies 0.9 meV per Co or Mn atom below parallel spins. Relaxing this order promised next to no gain, so its structure is the one to which the parallel start relaxed. In the rougher runs, an opposed order at +1.5 meV per Co or Mn atom has a gap in r²SCAN+U that is 0.31 eV wider than parallel spins'. The list leaves out further states, from +0.5 up.", "The electrons with a U may settle in several states, and this is the lowest that a search found in this cell. The orbitals with a U have less symmetry than the starting structure, and the atoms were free to follow. A run that starts from free atoms' orbitals, with high parallel spins, ends instead in a metal. That lies 61 meV per atom above the lowest state that a search of the orbitals finds, with both on a starting guess that a learned potential had relaxed and DFT hadn't."]}}